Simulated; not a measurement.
{"formula": "LiBaB9O15", "space_group": "R-3c", "property": "relaxed structure and ground state", "method": {"name": "HSEsol", "program": "dft", "in_general": "The crystal is relaxed with density functional theory in a plane-wave PAW code, using HSEsol, a hybrid of PBEsol with a quarter of exact exchange at short range, with spin. DFT starts from a learned potential's guess (PET-MAD or PET-OMat) where that lies near the starting structure, and from the starting structure too where the guess goes far. A few collinear magnetic orders are tried wherever a moment survives, and the relaxation keeps the starting symmetry unless such an order lowers it. All this is at 0 K, for perfectly ordered crystals, without zero-point energy, spin–orbit coupling, a Hubbard U or long-range dispersion forces. Here r²SCAN relaxes each crystal first and searches its magnetic orders. HSEsol then relaxes it again on a coarser k-mesh, and its energy is corrected to the usual mesh by the change that r²SCAN shows between the two. In HSE06, where we tested it, that leaves an error of about 2 meV per atom in an insulator, and up to 20 in a metal. Where both functionals give a crystal no moments and a gap of over 0.15 eV, and r²SCAN shows that the coarser mesh displaces its structure, that is corrected in the same way.", "caveats": ["HSEsol keeps HSE06's screening length, which HSE06's authors chose partly by its agreement with 13 solids' measured band gaps, and this crystal may have been among them."]}, "structure": {"cell": {"a": 10.934, "c": 17.033}, "sites": [["Li", "6a", 0, 0, 0.25], ["Ba", "6b", 0, 0, 0], ["B", "18e", 0.4321, 0, 0.25], ["B", "36f", 0.0649, 0.2695, 0.189], ["O", "18e", 0.1731, 0, 0.25], ["O", "36f", 0.0149, 0.2672, 0.9719], ["O", "36f", 0.1055, 0.5499, 0.7936]], "relaxed_in": "HSEsol", "starting_structure": "a measured one from the Crystallography Open Database", "before_relaxation": {"space_group": "R-3c", "cell": {"a": 10.964, "c": 17.033}, "sites": [["Li", "6a", 0, 0, 0.25], ["Ba", "6b", 0, 0, 0], ["B", "18e", 0.4306, 0, 0.25], ["B", "36f", 0.0646, 0.268, 0.1887], ["O", "18e", 0.1716, 0, 0.25], ["O", "36f", 0.016, 0.2688, 0.9725], ["O", "36f", 0.1067, 0.5514, 0.7933]]}}, "values": {"volume_Å3_per_atom": 11.31, "density_g_per_cm3": 2.72, "formation_energy_eV_per_atom": -2.701, "band_gap_eV": 7.42, "least_direct_gap_eV": 7.42, "magnetic_order": "none"}, "measured": ["The calculation began from the structure of COD 4336051 (Wu et al., Inorganic Chemistry, 2013, doi:10.1021/ic4015465)."], "notes_on_the_results": {"notes": ["Relaxed LiBaB₉O₁₅: space group R-3c, 52 atoms in the primitive cell, 11.31 Å³ per atom, 2.72 g/cm³", "Neighbours: Li has 3 O at 1.89 Å [LiO₃ trigonal plane]. Ba has 12 O (6 at 2.88 and 6 at 3.05 Å). B1 has 4 O (2 at 1.45 and 2 at 1.46 Å). B2 has 3 O (1 at 1.34, 1 at 1.35 and 1 at 1.40 Å). O1 has 2 B at 1.40 Å (120° apart) and 1 Li at 1.89 Å. O2 and O3 have 2 B at 1.34 to 1.46 Å (119 to 122° apart) and 1 Ba at 2.88 to 3.05 Å.", "Formation energy: −2.701 eV per atom, from bcc Li (space group Im-3m), bcc Ba (space group Im-3m), α-rhombohedral B (space group R-3m) and O₂ molecules.", "Magnetism: no moments.", "r²SCAN had relaxed the crystal to 11.50 Å³ per atom.", "Band gap (HSEsol): 7.42 eV, direct, at Γ. On this structure r²SCAN's gap is 6.26 eV, and direct."]}, "run_times": {"this_calculation": ["The learned potential PET-MAD, first guess at the structure, which DFT may not use (52 atoms): 15 s on 4 vCPUs (AMD EPYC).", "r²SCAN single point, 3 runs (52 atoms): from 9 s (80 k-points) to 20 s (3×3×3 k-mesh, spin-polarised) on 16 vCPUs, summing to 47 s.", "r²SCAN single point (52 atoms, 9 k-points): 7 s on 4 vCPUs (AMD EPYC).", "r²SCAN relaxation (52 atoms, 3×3×3 k-mesh, 5 steps): 10 s on 16 vCPUs (AMD EPYC).", "HSEsol relaxation (52 atoms, 9 k-points, 5 steps): 4.5 min on 16 vCPUs (AMD EPYC).", "r²SCAN single point with band energies, 2 runs (52 atoms, 3×3×3 k-mesh): 8 s (bands at 3 k-points) and 25 s (bands at 27 k-points) on 16 vCPUs.", "HSEsol single point with band energies (52 atoms, 3×3×3 k-mesh, bands at 1 k-point): 3.5 min on 16 vCPUs (Intel Xeon).", "Together these used 2.6 vCPU-hours."]}}